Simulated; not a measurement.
{"formula": "AuInSe2", "space_group": "I-42m", "property": "phonon spectrum", "method": {"name": "harmonic phonons by finite displacements in r²SCAN+rVV10", "program": "The DFT code for the forces and phonopy 4.13 for the interpolation, with our own scripts for the force constants and sums", "known_error": "In our tests of r²SCAN on insulators without moments, the highest optical frequency at Γ, without any longitudinal shift, was typically 1.3% from the measured one (91 crystals) and the entropy at 298 K 1.2% (62), with nine in ten within about 6 and 4%, but one soft polar mode was 30% too low."}, "notes": ["The force constants are from frozen waves at 4 distinct wavevectors, on a superlattice that is at least 11 Å across.", "The LO–TO splitting is from Born charges and ε∞ found by perturbation theory with r²SCAN.", "The optical frequencies at Γ are without the shift of the longitudinal modes.", "The sums over the modes are given whether or not the crystal survives to each temperature, and leave out anharmonicity and thermal expansion.", "An instability between the calculated wavevectors could be missed, as could a weak one to a uniform strain.", "The Debye temperature is that of a Debye spectrum with the same mean frequency, and can lie far from the usual one, which rests on the sound waves.", "The dispersion's lines are in the reciprocal axes of the conventional cell, and run from Γ up to the wave that doubles the primitive cell. A point with * is interpolated, which is least sure for the lowest branches, and can make a real mode imaginary. At ζ = 0 the longitudinal modes have their shift for that direction.", "Wavevectors q are in the reciprocal axes of the conventional cell.", "The values leave out spin–orbit coupling.", "The remaining notes are on the crystal's structure and ground state.", "The gap in r²SCAN+rVV10 is typically 20 to 30% too narrow, by our tests.", "With spin–orbit coupling a gap in r²SCAN+rVV10 is usually too narrow, so it needn't be nearer the real one than the gap without."], "structure": {"cell": {"a": 5.805, "c": 13.158}, "sites": [["Au", "4e", 0, 0, 0.1083], ["In", "4d", 0, 0.5, 0.25], ["Se", "8i", 0.2061, 0.2061, 0.3745]], "relaxed_in": "r²SCAN+rVV10", "starting_structure": "a calculated one from the Open Quantum Materials Database"}, "values": {"has_imaginary_modes": false, "highest_frequency_cm-1": 246, "optical_frequencies_at_gamma_cm-1": [38, 38, 51, 57, 57, 64, 76, 76, 93, 154, 164, 176, 176, 177, 177, 192, 200, 207, 224, 237, 237], "highest_longitudinal_frequency_at_gamma_cm-1": 239, "frequencies_at_zone_boundary_cm-1": {"q = (0, 0, 1)": [11, 11, 37, 37, 47, 48, 54, 58, 58, 76, 76, 91, 150, 165, 176, 176, 177, 177, 190, 206, 208, 230, 237, 237], "q = (1/2, 0, 1/2)": [25, 33, 46, 48, 52, 54, 56, 70, 70, 75, 76, 91, 149, 150, 183, 184, 185, 187, 191, 192, 206, 208, 245, 246], "q = (1/2, 1/2, 0)": [25, 27, 28, 30, 30, 34, 45, 60, 60, 84, 91, 94, 158, 160, 169, 170, 181, 187, 200, 202, 215, 215, 236, 236]}, "dispersion_cm-1": {"(ζ, 0, 0)": {"ζ = 0": [0, 0, 0, 38, 40, 51, 57, 61, 64, 76, 76, 93, 154, 164, 176, 177, 177, 192, 200, 201, 207, 224, 237, 239], "ζ = 1/4*": [9, 31, 32, 43, 48, 50, 58, 62, 67, 74, 78, 92, 151, 156, 179, 179, 184, 190, 195, 199, 205, 216, 242, 242], "ζ = 1/2*": [26, 32, 45, 50, 51, 55, 56, 69, 71, 75, 77, 91, 149, 150, 183, 185, 185, 189, 189, 193, 207, 208, 245, 246], "ζ = 3/4*": [29, 32, 37, 44, 47, 52, 53, 61, 66, 75, 77, 91, 148, 156, 178, 180, 183, 185, 189, 201, 204, 218, 241, 243], "ζ = 1": [11, 11, 37, 37, 47, 48, 54, 58, 58, 76, 76, 91, 150, 165, 176, 176, 177, 177, 190, 206, 208, 230, 237, 237]}, "(ζ, ζ, 0)": {"ζ = 0": [0, 0, 0, 38, 40, 51, 57, 61, 64, 76, 76, 93, 154, 164, 176, 177, 177, 192, 200, 201, 207, 224, 237, 239], "ζ = 1/8*": [8, 11, 30, 38, 46, 48, 59, 61, 67, 73, 79, 92, 152, 159, 176, 177, 181, 191, 197, 201, 206, 220, 237, 243], "ζ = 1/4*": [19, 20, 35, 40, 43, 54, 59, 59, 63, 78, 84, 92, 152, 155, 173, 178, 183, 193, 193, 200, 207, 217, 237, 245], "ζ = 3/8*": [23, 29, 30, 35, 41, 43, 47, 58, 60, 83, 89, 93, 156, 157, 170, 175, 180, 189, 198, 200, 210, 216, 236, 241], "ζ = 1/2": [25, 27, 28, 30, 30, 34, 45, 60, 60, 84, 91, 94, 158, 160, 169, 170, 181, 187, 200, 202, 215, 215, 236, 236]}, "(0, 0, ζ)": {"ζ = 0": [0, 0, 0, 38, 38, 51, 57, 57, 64, 76, 76, 93, 154, 164, 176, 176, 177, 177, 192, 207, 207, 229, 237, 237], "ζ = 1/4*": [4, 4, 15, 38, 38, 50, 57, 57, 64, 76, 76, 92, 153, 164, 176, 176, 177, 177, 191, 206, 207, 229, 237, 237], "ζ = 1/2*": [8, 8, 29, 38, 38, 49, 58, 58, 62, 76, 76, 92, 152, 164, 176, 176, 177, 177, 191, 206, 207, 230, 237, 237], "ζ = 3/4*": [10, 10, 37, 37, 40, 48, 58, 58, 58, 76, 76, 92, 151, 165, 176, 176, 177, 177, 190, 206, 207, 230, 237, 237], "ζ = 1": [11, 11, 37, 37, 47, 48, 54, 58, 58, 76, 76, 91, 150, 165, 176, 176, 177, 177, 190, 206, 208, 230, 237, 237]}}, "density_of_states": {"bin_width_cm-1": 20, "percent_of_modes": [2, 12, 18, 10, 8, 0, 0, 8, 7, 17, 9, 4, 5]}, "mean_frequency_cm-1": 124, "mean_frequency_by_element_cm-1": {"Au": 79, "In": 114, "Se": 153}, "debye_temperature_of_the_mean_frequency_K": 239, "widest_gap_cm-1": 54, "branch_groups": [{"branches": 12, "range_cm-1": [0, 94], "kinetic_energy_percent": {"Au": 43, "In": 28, "Se": 28}}, {"branches": 12, "range_cm-1": [148, 246], "kinetic_energy_percent": {"Se": 72, "In": 22}}], "zero_point_energy_meV_per_atom": 23.1, "vibrational_free_energy_meV_per_atom": {"50 K": 21, "100 K": 13, "200 K": -16, "298 K": -56, "600 K": -224, "1000 K": -506}, "vibrational_entropy_J_per_K_mol_atoms": {"50 K": 9.7, "100 K": 20.2, "200 K": 34.7, "298 K": 44.1, "600 K": 61.2, "1000 K": 73.9}, "isochoric_heat_capacity_J_per_K_mol_atoms": {"50 K": 11.7, "100 K": 18.6, "200 K": 22.9, "298 K": 24.0, "600 K": 24.7, "1000 K": 24.9}, "isochoric_specific_heat_at_298_K_J_per_g_K": 0.204, "mean_on_site_force_constant_N_per_m": {"Au": 122, "In": 118, "Se": 130}, "rms_displacement_along_one_axis_at_298_K_Å": {"Au": 0.152, "In": 0.157, "Se": 0.15}, "rms_displacement_along_one_axis_at_0_K_Å": {"Au": 0.042, "In": 0.046, "Se": 0.047}, "rms_displacement_by_axis_at_298_K_Å": {"Au": {"c": 0.15, "perpendicular to c": 0.152}, "In": {"c": 0.184, "perpendicular to c": 0.142}, "Se": {"c": 0.166, "perpendicular to c": 0.141}}}, "ground_state": {"method": "r²SCAN+rVV10", "program": "dft", "energy_above_hull_meV_per_atom": 16, "magnetic_order": "none"}, "notes_on_the_results": {"notes": ["The zone's boundary is listed only where a wave doubles the cell. The softest mode there has 43% of its kinetic energy on Au, 33% on Se and 24% on In, and moves the atoms mostly perpendicular to c."]}, "run_times": {"this_property": ["r²SCAN+rVV10 single point (8 atoms, 128 k-points): 11 s on 4 vCPUs (AMD EPYC).", "r²SCAN+rVV10 single point, 32 runs: from 10 s (8 atoms, 128 k-points) to 31 s (16 atoms, 64 k-points) on 16 vCPUs (AMD EPYC), summing to 10 min.", "r²SCAN DFPT permittivity and Born charges with their ground state (8 atoms, 75 k-points, further k-points of its own for the field's response): 35 s on 16 vCPUs (AMD EPYC).", "phonopy, phonon spectrum and thermal properties from given force constants (8 atoms): 2 s on 4 vCPUs (AMD EPYC).", "phonopy, phonon density of states from given force constants (8 atoms): 2 s on 4 vCPUs (AMD EPYC).", "phonopy, phonon dispersion from given force constants (8 atoms): 1 s on 4 vCPUs (AMD EPYC).", "Together these used 2.9 vCPU-hours."]}}